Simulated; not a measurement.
{"property": "migration barrier, by several methods", "host": "AlN", "host_structure": "wurtzite", "defect": "interstitial Co", "charge": 1, "unpaired_electrons": 2, "definition": "The highest point of the lowest path that was found on which the guest can travel without end in at least one direction, counted from the defect's lowest form (a form is a relaxed local minimum), at a fixed charge and spin. As for diffusion in equilibrium, the path needn't pass through that form, though a guest that starts there has to get out of it first. The guest may take a host atom's site while that atom stays beside it (within 3.3 Å for the lowest form, unless the path has a lower one, and about 4.7 Å on the way, or 0.3 Å more in the larger cell). It leaves out the energy to form the defect, and any trapping at others. That path is r²SCAN's, for travel within the (0 0 1) plane. A rough first look in r²SCAN tried the charges +3, +2, +1 and 0. This one was taken as the lowest of those over part of the gap. It needn't be the stable one at a given Fermi level.", "in_every_method": "The structures are r²SCAN's, in fixed supercells on the host's r²SCAN lattice, and the other methods' values are at those. A method shares the doubts of those that it builds on. There is no zero-point, thermal or spin–orbit term, and the two functionals have no added dispersion term. The number of unpaired electrons is held. A charged cell has a uniform background, and no correction, which would nearly cancel in a barrier.", "check_against_measurements": "Only the two functionals were set against measurements of anything like this defect. The search can miss a lower form or path, which no later method would mend, and a measured barrier can include trapping or be along a harder direction.", "methods": [{"method": "r²SCAN", "program": "dft", "how": "Plane-wave PAW DFT, on the host's r²SCAN lattice, with the supercell fixed and all atoms free. Forms were relaxed from many starts and joined by climbing-image elastic bands, in r²SCAN at 420 eV, in 96 sites with one mean-value k-point. The search then went on from its low forms and hops in 300 sites with the Γ point. In all it took 48 relaxations and 21 bands in r²SCAN. r²SCAN's barrier is from single points on the deciding structures, at 520 eV with one mean-value k-point. Those runs were made earlier, and aren't among the times below.", "known_error": "It missed 10 loosely measured barriers of interstitials, most in nitrides, by 0.43 eV on average (at worst 1.15 too low).", "barrier_eV": 1.55}, {"method": "HSE06", "program": "dft", "how": "r²SCAN's value, plus the change from r²SCAN to HSE06 in self-consistent single points, in 96 sites at 520 eV with one mean-value k-point.", "known_error": "With its own structures it did about as well as r²SCAN on those.", "barrier_eV": 1.6}, {"method": "RPA+ on r²SCAN's orbitals", "program": "dft", "how": "r²SCAN's value, plus the change from r²SCAN to exact exchange with random-phase correlation and a local short-range correction, evaluated once on r²SCAN's orbitals. That is for the whole cell of 96 sites at 500 eV, without the cores' correlation, at the one k-point (½, ½, 0).", "known_error": "It wasn't checked on this sort of defect, and was no nearer than r²SCAN to other guests' measured barriers. Another k-point moved its change by up to 0.24 eV in a test with a small gap, and by 0.03 or less in four others.", "barrier_eV": 1.64, "each_run_with_its_scf": ["11.6 minutes on 32 vCPUs, with 20 GiB", "11.8 minutes on 32 vCPUs, with 20 GiB"]}, {"method": "RPA+ on HSE06's orbitals", "program": "dft", "how": "HSE06's value, plus the change from HSE06 to exact exchange with random-phase correlation and a local short-range correction, evaluated once on HSE06's orbitals. That is for the whole cell of 96 sites at 500 eV, without the cores' correlation, at the one k-point (½, ½, 0).", "known_error": "It wasn't checked on this sort of defect, and was no nearer than r²SCAN to other guests' measured barriers. Other k-points moved its change by up to 0.05 eV in five hops in Si and Ge.", "barrier_eV": 1.68, "each_run_with_its_scf": ["14.4 minutes on 32 vCPUs, with 31 GiB", "15.8 minutes on 32 vCPUs, with 31 GiB"]}, {"method": "CCSD(T) embedded in RPA+", "program": "dft", "how": "The value in RPA+ on HSE06's orbitals, plus the change when coupled cluster with singles, doubles and perturbative triples replaces it for a region around the defect, in the same cell and at the same k-point. It keeps about 8 to 11 virtual natural orbitals for each occupied one, with an MP2 correction for more. The rest of the crystal stays in RPA+.", "known_error": "It wasn't checked on this sort of defect, and was no nearer than r²SCAN to other guests' measured barriers. A larger region or more virtual orbitals moved it by up to 0.03 eV in five simple closed-shell hops.", "why_null": "It wasn't run, since a region of whole shells, with all the nearest neighbours of the atoms that change, would have over about 33 occupied orbitals, the limit that was set for these machines' memory.", "barrier_eV": null}], "structures": {"about": "r²SCAN's places in the smaller cell, in Å, of the atoms near the change, at the minimum and then at the saddle, where like atoms are paired by nearness. The saddle needn't lie beside the minimum, so the arrows needn't show a single hop, and an atom's periodic image may be nearer to the guest than the place that is shown.", "unit_cell_ang": [[3.107, 0.0, 0.0], [-1.553, 2.69, 0.0], [0.0, 0.0, 4.978]], "supercell_ang": [[0.0, 0.0, 9.957], [0.0, 10.762, 0.0], [-9.32, 5.381, 0.0]], "atoms": ["Co 0.00 0.00 0.00 → -1.54 -0.09 -0.06", "Al -1.70 -0.98 -1.03 → -1.55 -1.10 -1.96", "N -1.59 -0.92 0.97 → -1.55 -0.85 1.57", "N -3.19 -1.84 -1.56 → -3.19 -1.88 -1.70", "N 0.00 -1.78 -1.50 → 0.09 -1.88 -1.70", "N -1.54 0.89 -1.50 → -1.55 0.89 -1.64", "N -1.56 -0.90 -3.99 → -1.55 -0.94 -3.90", "N 1.59 -0.92 0.97 → 1.54 -0.90 0.97", "N 0.00 1.83 0.97 → -0.01 1.83 1.02", "Al 1.70 -0.98 -1.02 → 1.53 -0.92 -0.94", "Al 0.00 1.96 -1.02 → 0.03 1.81 -0.92", "Al -1.60 0.93 1.61 → -1.55 1.09 1.85", "N 1.54 0.89 -1.50 → 1.55 0.89 -1.51", "Al 0.00 -1.85 1.61 → 0.04 -1.80 1.65", "Al 1.60 0.92 1.61 → 1.55 0.91 1.56", "Al -3.14 -1.81 -3.46 → -3.25 -1.89 -3.62", "Al 0.00 -1.79 -3.42 → 0.15 -1.89 -3.62", "Al -3.11 1.80 -0.92 → -3.13 1.81 -0.92", "Al -1.55 0.90 -3.42 → -1.55 0.97 -3.58", "N -3.12 1.80 0.97 → -3.09 1.84 1.02", "Al -3.13 -1.80 1.57 → -3.15 -1.80 1.65", "Al -3.13 -3.61 -0.93 → -3.11 -3.60 -0.95", "Al -4.69 -0.90 -0.93 → -4.64 -0.92 -0.94", "Al 0.00 -3.59 -0.92 → 0.01 -3.60 -0.95"]}, "run_times": ["r²SCAN single point, in the DFT code, 2 runs (97 atoms): 11 to 29 s each on 16 vCPUs (AMD EPYC).", "HSE06 single point, in the DFT code, 2 runs (97 atoms): 50 to 148 s each on 16 vCPUs (AMD EPYC).", "RPA+ single point on r²SCAN's orbitals, in the DFT code, 2 runs (97 atoms): 699 to 710 s each on 32 vCPUs (AMD EPYC).", "RPA+ single point on HSE06's orbitals, in the DFT code, 2 runs (97 atoms): 863 to 946 s each on 32 vCPUs (AMD EPYC)."]}